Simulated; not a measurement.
{"formula": "HfSe3", "space_group": "P2_1/m", "property": "large polarons", "method": {"name": "r²SCAN+rVV10, by Fröhlich's model and Feynman's solution of it, from the band masses, the Born charges and the vibrations at Γ, with the response to a field in r²SCAN", "program": "dft", "known_error": "In our tests on six simple semiconductors and halides, the electrons' coupling lay within 20% of the value that follows from measurements in five (listed by Devreese, arXiv:cond-mat/0004497) and was half of it in CuCl (whose measured phonon we took from memory), and holes, edges of d or f bands and compounds of Pb, Bi or Po weren't tested."}, "notes": ["Spin–orbit coupling is left out. Where the edge is made of the p, d or f levels of Hf or Se, it can change a mass severalfold, and the other values change with the mass.", "Masses are in electron masses, at the polar phonons' energy from each band edge, and α is the Fröhlich coupling. The model leaves out short-range forces, which can trap a carrier whatever its α.", "Here k is in the reciprocal vectors of the cell that is given.", "The remaining notes are on the crystal's structure and ground state.", "With spin–orbit coupling a gap in r²SCAN+rVV10 is usually too narrow, so it needn't be nearer the real one than the gap without."], "caution": "Some of these results are doubtful; see the notes after them.", "structure": {"cell": {"a": 5.404, "b": 3.726, "c": 9.463, "beta": 97.66}, "sites": [["Hf", "2e", 0.2139, 0.25, 0.3435], ["Se", "2e", 0.047, 0.25, 0.8259], ["Se", "2e", 0.6118, 0.25, 0.8307], ["Se", "2e", 0.7372, 0.25, 0.4469]], "relaxed_in": "r²SCAN+rVV10", "starting_structure": "a calculated one from the Materials Project"}, "values": {"electron_frohlich_coupling": null, "electron_polaron_binding_meV": null, "electron_polaron_mass_m_e": null, "hole_frohlich_coupling": 0.547, "hole_polaron_binding_meV": 12, "hole_polaron_mass_m_e": 0.68, "mean_longitudinal_polar_phonon_meV": 22}, "ground_state": {"method": "r²SCAN+rVV10", "program": "dft", "energy_above_hull_meV_per_atom": 0, "magnetic_order": "none"}, "notes_on_the_results": {"notes": ["ε∞ is 9.28 and ε₀ is 12.6, and 1/ε∞ − 1/ε₀, as a mean over directions, is 0.0270. The longitudinal polar modes that screen most lie between 17 and 28 meV.", "Electrons, at the zone-boundary point k = (0.5, 0, 0): the conductivity mass is 0.42, and α uses ⟨√m⟩² = 0.84. Summed over the polar modes, α is 0.69, and with a mean phonon of 23 meV the length √(ħ/2mω) is 14.0 Å. The polaron is bound by 15.9 meV, and its mass is 0.52. With the band's anisotropy, the coupling is taken to add to the polaron's mass as α = 1.12 would in a round band. By direction and band, the masses run from about 0.16 to 6.9 or more, so one mass stands for them only roughly. None of these numbers for the electrons counts as a value, since in r²SCAN+rVV10 another valley, or a flat stretch of the band, lies within 0.05 eV of their edge, and the model leaves that out.", "Holes, at a point near k = (0.12, 0, 0.02): the conductivity mass is 0.58, and α uses ⟨√m⟩² = 0.80. Summed over the polar modes, α is 0.55, and with a mean phonon of 22 meV the length √(ħ/2mω) is 14.9 Å. The polaron is bound by 11.9 meV, and its mass is 0.68. With the band's anisotropy, the coupling is taken to add to the polaron's mass as α = 0.88 would in a round band. By direction and band, the masses run from about 0.24 to 2.1 or more, so one mass stands for them only roughly.", "With so narrow a calculated gap, ε∞ and a light band's mass can be far off, and the polarons' values with them.", "The remaining notes are on the crystal's structure and ground state.", "At its size, the gap in r²SCAN+rVV10 is typically 20 to 40% too narrow, by our tests, and can be under half the real one."]}, "run_times": {"this_property": ["r²SCAN+rVV10 finite-difference Γ-point phonons with their ground state (8 atoms, 126 k-points): 2.1 min on 16 vCPUs (AMD EPYC).", "r²SCAN DFPT permittivity and Born charges with their ground state (8 atoms, 126 k-points, 1,728-point k-mesh for the field's response in a reduced basis): 4.8 min on 16 vCPUs (AMD EPYC).", "r²SCAN+rVV10 single point with band energies, 2 runs (8 atoms, 126 k-points): 16 s (bands at 105 k-points) and 21 s (bands at 196 k-points) on 16 vCPUs (AMD EPYC).", "r²SCAN+rVV10 single point with band energies, 3 runs (8 atoms, 126 k-points, bands at 5 k-points): 9 s each on 4 vCPUs (AMD EPYC), summing to 27 s.", "Together these used 2.1 vCPU-hours."]}}